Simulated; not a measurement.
{"formula": "C26H19N3O6", "space_group": "C2", "property": "band gap", "method": {"name": "HSE06, without phonons or spin–orbit coupling, but for the values that name the coupling", "program": "dft", "known_error": ""}, "notes": ["Coordinates of k are in the reciprocal axes of the conventional cell."], "structure": {"cell": {"a": 23.417, "b": 12.637, "c": 3.639, "beta": 96.24}, "sites": [["C", "2a", 0, 0, 0], ["C", "2a", 0, 0.2188, 0], ["C", "4c", 0.0274, 0.5263, 0.941], ["C", "4c", 0.0273, 0.7141, 0.9411], ["C", "4c", 0.0451, 0.8251, 0.8937], ["C", "4c", 0.0472, 0.0539, 0.173], ["C", "4c", 0.0471, 0.164, 0.1717], ["C", "4c", 0.0556, 0.621, 0.8808], ["C", "4c", 0.0975, 0.2208, 0.3645], ["C", "4c", 0.1981, 0.5155, 0.5934], ["C", "4c", 0.2083, 0.9958, 0.0826], ["C", "4c", 0.222, 0.8912, 0.0151], ["C", "4c", 0.2239, 0.3541, 0.8534], ["C", "4c", 0.251, 0.5592, 0.7168], ["H", "2a", 0, 0.3042, 0], ["H", "4c", 0.0484, 0.4518, 0.8968], ["H", "4c", 0.0832, 0.0114, 0.3148], ["H", "4c", 0.0981, 0.6218, 0.7884], ["H", "4c", 0.1295, 0.3603, 0.4871], ["H", "4c", 0.1655, 0.561, 0.4268], ["H", "4c", 0.1668, 0.0281, 0.9794], ["H", "4c", 0.1911, 0.8398, 0.8615], ["H", "4c", 0.2104, 0.2732, 0.8954], ["H", "4c", 0.239, 0.14, 0.3513], ["O", "4c", 0.0881, 0.8584, 0.7771], ["O", "4c", 0.0923, 0.3247, 0.354], ["O", "4c", 0.139, 0.1741, 0.5195], ["N", "2a", 0, 0.8879, 0], ["N", "4c", 0.1846, 0.4152, 0.6615]], "relaxed_in": "r²SCAN+rVV10", "starting_structure": "a measured one from the Crystallography Open Database"}, "values": {"band_gap_eV": 3.15, "gap_type": "direct", "valence_top_at": "zone-boundary point k = (0.5, 0.5, 0)", "conduction_bottom_at": "zone-boundary point k = (0.5, 0.5, 0)", "least_direct_gap_eV": 3.15, "band_gap_with_spin_orbit_eV": 3.15}, "ground_state": {"method": "r²SCAN+rVV10", "program": "dft", "energy_above_hull_meV_per_atom": 211, "band_gap_eV": 2.38, "magnetic_order": "none"}, "notes_on_the_results": {"notes": ["The conduction bands are as low at Γ, to within 0.01 eV.", "Spin–orbit coupling doesn't change the gap in r²SCAN on this structure, and so is taken not to change HSE06's.", "The remaining notes are on the crystal's structure and ground state.", "Its volume ends 7% smaller than in the measured structure from which it began. The calculation leaves out thermal and zero-point expansion."]}, "run_times": {"this_property": ["HSE06 single point with band energies (54 atoms, 21 k-points, bands at 5 k-points): 49 s on 16 vCPUs (AMD EPYC).", "r²SCAN single point, 2 runs (54 atoms): 10 s (21 k-points) and 23 s (80 k-points) on 16 vCPUs (AMD EPYC).", "r²SCAN single point with band energies, 2 runs (54 atoms, 21 k-points): 18 s (bands at 28 k-points) and 25 s (bands at 48 k-points) on 16 vCPUs (AMD EPYC).", "r²SCAN+SOC single point with band energies (54 atoms, 21 k-points, with a search for the band edges over many further k-points): 2.3 min on 16 vCPUs (AMD EPYC).", "Together these used 70 vCPU-minutes.", "Of these, the runs added for a study of the band edges with spin–orbit coupling (methods run: r²SCAN, r²SCAN+SOC) used 57 vCPU-minutes.", "A calculation may also rest on runs that weren't added for it."]}}